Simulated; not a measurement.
{"formula": "Ta2CrB6", "space_group": "P6/mmm", "property": "electric field gradients and quadrupole couplings", "method": {"name": "r²SCAN", "program": "dft", "known_error": "In our tests on 74 crystals, none a known magnet or with a U, 83 quadrupole couplings lay typically 10% from the measured ones, but small ones can be far off, and in four salts with nearly degenerate d orbitals Fe's Mössbauer splittings were mostly 1.6 to 3 times too large."}, "notes": ["The gradients are for atoms at rest. Vzz is the tensor's principal value of largest size. A coupling is the size of eQVzz/h, for the isotope's tabulated quadrupole moment Q (Stone, IAEA, INDC(NDS)-0833, 2021). A site's number counts its element's sites in the structure's order.", "Spin–orbit coupling is left out, which can move the gradients at and beside Ta. In our tests it moved some heavy elements' by next to nothing, and Bi's in Bi₂Se₃ by over half.", "The gradients are those of the magnetic state, whose order, uneven filling of the orbitals or slight distortion can give a site a gradient or an asymmetry that the structure's symmetry forbids. Where it makes a site's atoms differ, the largest is given. An NQR line leaves out the hyperfine field of that order, which would split it.", "The remaining notes are on the crystal's structure and ground state.", "r²SCAN puts the magnetic metals Cr, Fe and Co too low in energy beside many of their compounds, so one that has been made can seem unstable, most of all where that element is among its competing phases.", "r²SCAN can give a metal moments that are too large, or that the real one lacks, and can choose the wrong order."], "caution": "Some of these results are doubtful; see the notes after them.", "values": {"sites": {"Ta": {"Vzz_1e21_V_per_m2": 9.39, "asymmetry": 0.0, "isotope": "181Ta", "quadrupole_coupling_size_MHz": 720, "highest_NQR_line_MHz": 154}, "Cr": {"Vzz_1e21_V_per_m2": 3.05, "asymmetry": 0.0, "isotope": "53Cr", "quadrupole_coupling_size_MHz": 11.1, "highest_NQR_line_MHz": 5.53}, "B1": {"Vzz_1e21_V_per_m2": 0.03}, "B2": {"Vzz_1e21_V_per_m2": 0.33, "asymmetry": 0.0, "Vzz_axis": "along c", "isotope": "11B", "quadrupole_coupling_size_MHz": 0.321, "highest_NQR_line_MHz": 0.16}}}, "structure": {"cell": {"a": 3.066, "c": 9.673}, "sites": [["Ta", "2e", 0, 0, 0.331], ["Cr", "1a", 0, 0, 0], ["B", "2d", "1/3", "2/3", 0.5], ["B", "4h", "1/3", "2/3", 0.1568]], "relaxed_in": "r²SCAN", "starting_structure": "a calculated one, made by putting other elements into a structure from the Materials Project or the Crystallography Open Database and relaxing it with the learned potential PET-OMat"}, "ground_state": {"method": "r²SCAN", "program": "dft", "energy_above_hull_meV_per_atom": 35, "magnetic_order": "ferromagnetic"}, "notes_on_the_results": {"notes": ["By Löwdin's projections, B1's p orbital along the axis of Vzz holds 0.93 electrons, and the two across it 0.86 each on average; B2's p orbital along the axis of Vzz holds 0.90 electrons, and the two across it 0.87 each on average. These counts move charge from anions to cations, so they compare only between sites with like neighbours, and to about 0.03 electron. In our tests an imbalance of under 0.2 electron followed the gradient poorly.", "At Ta and Cr, a coarser mesh of k-points may change the gradient by up to a quarter, or by 0.04 × 10²¹ V/m² where it is small.", "At B1 the asymmetry comes out as 0.00, with Vzz along c, and 11B's coupling and highest NQR line as 0.034 and 0.017 MHz. Only Vzz is given as a value, and it shows only that the gradient is near zero, since in a metal so small a one may be mostly the k-mesh's noise."]}, "run_times": {"this_property": ["r²SCAN single point with electric field gradients, 2 runs (9 atoms, spin-polarised): 18 s (3,087 k-points) and 33 s (6,561 k-points) on 16 vCPUs (AMD EPYC).", "r²SCAN single point (9 atoms, 1,536 k-points, spin-polarised): 42 s on 4 vCPUs (AMD EPYC).", "Together these used 16 vCPU-minutes."]}}